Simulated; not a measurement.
{"formula": "Ca2Mg5Zn2Al", "space_group": "P4/mbm", "property": "optical response and colour of a metal", "method": {"name": "r²SCAN", "program": "dft", "known_error": "In our tests on 21 metals, its reflectance near 633 nm missed the measured one by 4 percentage points in the median, but by 19 to 28 in copper, TiN and AuAl₂, and in an earlier test by 38 in VN."}, "notes": ["The spectrum is that of independent particles, without local fields or spin–orbit coupling. The free electrons' damping isn't calculated, but taken as 0.1 eV. The transitions between bands are smeared by 0.1 eV, and their lifetimes, which would smooth peaks and dips, are left out.", "A reflectance is a flat surface's at normal incidence, and the colour is that of its mirror reflection in daylight. They and ε are means over polarisations. The film is free-standing and has that mean ε, and the sunlight is AM1.5G. The sphere is far smaller than the wavelength, and a value for a range is a mean over photon energy.", "The lowest plasmon is taken as the first energy at which ε₁ rises through zero with an ε₂ under 2, or under 5 if that zero is sharp. The strongest peak of energy loss can lie far higher. Over 8 eV ε₁ often grazes zero, so the plasmon can be many eV wide, and another zero could have counted. Its energy hasn't been tested against measurement."], "values": {"unscreened_plasma_energy_of_free_electrons_eV": 4.7, "least_unscreened_plasma_energy_over_polarisations_eV": 4.33, "polarisation_of_plasmon_and_onset": "along c", "lowest_plasmon_eV": 11.17, "interband_onset_eV": null, "reflectance_percent": {"450 nm": 71, "550 nm": 78, "633 nm": 83, "650 nm": 83}, "permittivity_at_633_nm": {"ε1": -19, "ε2": 9.6}, "interband_ε2": {"0.5 eV": 152, "0.75 eV": 77, "1 eV": 45, "1.25 eV": 27, "1.5 eV": 19, "2 eV": 8.8, "3 eV": 5.7, "5 eV": 2.4}, "plasmonic_quality_−ε1/ε2_at_633_nm": 2.0, "colour_CIELAB": {"L*": 91, "a*": 1, "b*": 6, "C*": 6}, "sunlight_absorbed_by_an_opaque_piece_percent": 19, "daylight_through_a_10_nm_film_percent": 35, "width_of_hyperbolic_range_eV": 0.0, "absorption_of_a_small_sphere_in_water_um2_per_um3": {"400 to 700 nm": 18, "700 to 1350 nm": 2.2}, "mean_interband_ε2_from_800_to_2500_nm": 56}, "structure": {"cell": {"a": 10.126, "c": 4.492}, "sites": [["Ca", "4g", 0.1828, 0.6828, 0], ["Mg", "2c", 0, 0.5, 0.5], ["Mg", "8j", 0.0626, 0.2062, 0.5], ["Zn", "4g", 0.3906, 0.8906, 0], ["Al", "2a", 0, 0, 0]], "relaxed_in": "r²SCAN", "starting_structure": "a calculated one from the Alexandria database"}, "ground_state": {"method": "r²SCAN", "program": "dft", "energy_above_hull_meV_per_atom": 84, "magnetic_order": "none"}, "notes_on_the_results": {"notes": ["The free electrons' plasma energy is 4.70 eV (4.3 across c and 5.4 along c). The plasmon is given for light polarised along c, where the crystal conducts best. With the transitions between bands, the lowest plasmon lies at 11.17 eV, where that polarisation's ε₁ rises through zero and ε₂, with the free electrons' part, is 0.17.", "For light polarised along c, the ε₂ of the transitions between bands is already over 1 at 0.3 eV, the lowest energy that is looked at, so no onset is given. A clear window, in which it stays under 1 just above the plasmon, is looked for only where the plasmon lies under 5 eV.", "At 633 nm, depending on the polarisation, it reflects 82% across c and 84% along c, a contrast of 2 points.", "The absorption of a small sphere of it in water has no strong, clear peak between 0.5 and 5 eV, but rises to 217 μm² per μm³ by 5 eV. The sphere's plasmon needs ε₁ near −3.5 and a small ε₂."]}, "run_times": {"this_property": ["r²SCAN single point with independent-particle optics (20 atoms, 126 k-points, 63-point k-mesh for the optics, 249 bands, k·p interpolation between the k-points): 4.7 min on 4 vCPUs (Intel Xeon)."]}}